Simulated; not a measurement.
{"formula": "Ti2VNiIr2Al2", "space_group": "P-4m2", "property": "magnetic ground state among collinear orders", "method": {"name": "r²SCAN", "program": "dft", "known_error": "On insulators without a U in our tests, it told rightly whether a magnet has a net moment or is an antiferromagnet in 124 of 135, missed measured ordered moments by 0.4 μB on average, and gave an order to 9 of 22 that really have none. Its competing phases and elements may have used one too. Put on one zero, their energies agreed within 0.13 meV per atom in nine of ten, but about one magnetic run in fifty ended in another state."}, "notes": ["The moments are spins alone, and a site's is that within a sphere whose radius is about 0.4 of its atom's shortest bond.", "The values with spin–orbit coupling rest on a further run, with no atom moved and the spins started along c. All the others leave it out.", "The ground state's two gaps alone don't show whether spin–orbit coupling has inverted the bands."], "caution": "Some of these results are doubtful; see the notes after them.", "values": {"magnetic_order": "antiferromagnetic", "kind_of_order_is_decided_in_this_method": true, "net_moment_μB_per_formula_unit": 0.0, "site_moments_μB": {"Ti": [0.17, -0.17, 0.07, -0.07], "V": [2.09, -2.09], "Ni": [0.74, -0.74]}, "with_spin_orbit": {"sizes_of_spin_moments_μB": {"Ti": {"from": 0.07, "to": 0.17}, "V": 2.08, "Ni": 0.74}}, "without_it_on_the_same_k_points": {"sizes_of_spin_moments_μB": {"Ti": {"from": 0.07, "to": 0.17}, "V": 2.09, "Ni": 0.74}}, "list_of_orders": [{"order": "the ground state's order (spins opposed in half of the V–V pairs at 4.29 Å, half of the Ni–Ni pairs at 4.29 Å, half of the Ni–V pairs at 4.30 Å and all of the V–V pairs at 6.09 Å)", "energy_meV_per_magnetic_atom": -7.5}, {"order": "Ni opposed to V (spins opposed in none of the V–V pairs at 4.29 Å, none of the Ni–Ni pairs at 4.29 Å, all of the Ni–V pairs at 4.30 Å and none of the V–V pairs at 6.09 Å)", "energy_meV_per_magnetic_atom": 0}, {"order": "spins opposed in none of the V–V pairs at 4.29 Å, none of the Ni–Ni pairs at 4.29 Å, half of the Ni–V pairs at 4.30 Å and all of the V–V pairs at 6.09 Å", "energy_meV_per_magnetic_atom": 31}, {"order": "spins opposed in all of the V–V pairs at 4.29 Å, all of the Ni–Ni pairs at 4.29 Å, half of the Ni–V pairs at 4.30 Å and all of the V–V pairs at 6.09 Å", "energy_meV_per_magnetic_atom": 71}]}, "structure": {"cell": {"a": 4.289, "c": 6.096}, "sites": [["Ti", "2g", 0, 0.5, 0.2535], ["V", "1a", 0, 0, 0], ["Ni", "1c", 0.5, 0.5, 0.5], ["Ir", "1b", 0.5, 0.5, 0], ["Ir", "1d", 0, 0, 0.5], ["Al", "2g", 0, 0.5, 0.7406]], "relaxed_in": "r²SCAN", "starting_structure": "a calculated one from the Open Quantum Materials Database"}, "ground_state": {"method": "r²SCAN", "program": "dft", "energy_above_hull_meV_per_atom": 0}, "notes_on_the_results": {"notes": ["By their coarse meshes of k-points, the list's energies can be several meV off.", "Spins are opposed in half of the Ni–Ni pairs at 4.29 Å and in half of the V–V pairs at 4.29 Å. The spins form alternating (101) layers, 3.5 Å apart.", "This is the lowest state found from nine collinear starts. The list's distances and energies, per V or Ni atom, are from rougher runs with fewer k-points, on the structure relaxed from parallel spins. With the two compared states relaxed and with the full k-points, this state lies 11.9 meV per V or Ni atom below the state that parallel spins led to. Some spins of a parallel start turned over by themselves, so there is no relaxed parallel state to compare with. The list leaves out further states, from +31 up.", "In its magnetic order, a distortion shifts atoms by up to 0.01 Å, which is averaged out in the structure that is given.", "Calculated moments can open a gap as narrow as this crystal's in one that is really a metal, as r²SCAN's do in TaSe₂, though a real gap may also be wider."]}}